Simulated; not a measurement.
{"formula": "RbTlNpF6", "space_group": "P-31c", "property": "effective masses", "method": {"name": "r²SCAN without spin–orbit coupling or phonons, as the bare bands' conductivity masses, averaged over each edge's carriers at 300 K", "program": "The DFT code and BoltzTraP2 26.3.1"}, "notes": ["A carrier's mass is the harmonic mean over directions.", "The distance to the next band is the least at one k-point, among the states within 0.1 eV of the edge.", "The masses are averaged over magnetic domains.", "The moments are held in their order, which a real crystal may have lost at 300 K. Another order, even of nearly the same energy, can halve or double a heavy mass.", "Values are capped at 50 mₑ. A heavier mass is only rough, and the interpolation's noise can make it far too light.", "In reality an actinide's 5f bands are much changed by spin–orbit coupling and by correlation, which are left out, so the figures for any edge that is made of them are only a rough guide.", "The remaining notes are on the crystal's structure and ground state.", "A partly filled 5f shell has several states in r²SCAN, and a calculation can end in one that is up to 0.1 eV per atom above the lowest, with another gap and another ranking of the magnetic orders.", "The ground state's moments on neptunium are the spins alone, without the orbital moments that spin–orbit coupling brings. The real moments on neptunium, and their order, may be quite different, or they may vanish.", "r²SCAN puts the filled 5f levels of neptunium too high and the empty ones too low, so the real gap may be much wider than r²SCAN's, as it was by 1.5 to 2 eV in our tests of three dioxides.", "With spin–orbit coupling a gap in r²SCAN is usually too narrow, so it needn't be nearer the real one than the gap without.", "r²SCAN can choose the wrong magnetic order, or give one to a crystal that really has none."], "caution": "Some of these results are doubtful; see the notes after them.", "structure": {"cell": {"a": 6.937, "c": 9.07}, "sites": [["Rb", "2c", "1/3", "2/3", 0.25], ["Tl", "2b", 0, 0, 0], ["Np", "2d", "2/3", "1/3", 0.25], ["F", "12i", 0.0715, 0.3997, 0.6218]], "relaxed_in": "r²SCAN", "starting_structure": "a calculated one from the Alexandria database"}, "values": {"electron_mass_mₑ": "over 50", "electron_masses_by_direction_mₑ": {"in the ab plane": "over 50", "along c": "over 50"}, "electron_density_of_states_mass_mₑ": 33, "effective_density_of_conduction_states_at_300_K_per_cm3": 4.8e+21, "distance_to_the_next_conduction_band_of_its_spin_eV": 0.0, "hole_mass_mₑ": "over 50", "hole_masses_by_direction_mₑ": {"in the ab plane": "over 50", "along c": "over 50"}, "hole_density_of_states_mass_mₑ": 24, "effective_density_of_valence_states_at_300_K_per_cm3": 2.9e+21, "distance_to_the_next_valence_band_of_its_spin_eV": 0.0}, "ground_state": {"method": "r²SCAN", "program": "dft", "energy_above_hull_meV_per_atom": 60, "magnetic_order": "antiferromagnetic"}, "notes_on_the_results": {"notes": ["Electrons: 10000 mₑ in the ab plane and 1100 along c, with a harmonic mean of 2700. Their density-of-states mass, with all bands and valleys, is 33.1 mₑ. Two bands of one spin meet at the edge, to within 5 meV.", "Holes: 230 mₑ in the ab plane and 240 along c, with a harmonic mean of 230. Their density-of-states mass, with all bands and valleys, is 23.8 mₑ. At the edge's own wavevector, the next band of its spin lies 0.04 eV lower. Among the states within 0.1 eV of the edge, that vertical distance falls to zero.", "The gap of these bands, 1.99 eV, is well under HSE06's, 4.14, so their edges may be other states than the real ones, or have other shapes.", "The magnetic cell is twice as large as the crystal's primitive cell. That folds the bands, so the next band can be the same one, brought from another wavevector.", "A check of the slopes at some points suggests that the interpolation makes the holes about 10% too heavy.", "The remaining notes are on the crystal's structure and ground state.", "The ground state's band edges weren't searched for again with spin–orbit coupling, so its gap with that may be too wide."], "on_the_method": {"known_error": "We have no test on magnets or on bands as narrow as its electrons' and holes', whose masses depend strongly on the functional, and whose real carriers often hop as small polarons."}}, "run_times": {"this_property": ["r²SCAN single point with band energies, 5 runs (36 atoms, 48 k-points, spin-polarised): from 2.1 min (bands at 2 k-points) to 7.8 min (bands at 320 k-points) on 16 vCPUs (Intel Xeon), summing to 22 min.", "BoltzTraP2, band interpolation and Boltzmann transport (36 atoms, 32 bands, 26 irreducible k-points): 3 s on 4 vCPUs (AMD EPYC).", "Together these used 5.9 vCPU-hours."]}}